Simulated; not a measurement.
{"formula": "SrMnAl3", "space_group": "Pm-3m", "property": "orbital make-up of the electronic states", "method": {"name": "r²SCAN, with Löwdin's projections of the states", "program": "our DFT code", "known_error": "In our tests on 61 crystals, our DFT code and VASP agreed within 0.05 eV on a centre and 1 point on a share nine times in ten, but another choice of orbitals often changes a share by 10 to 60% of itself, and typically moves a centre by 0.1 eV, or by 0.3 for an early metal's d and 0.7 for a metal's p."}, "notes": ["Our DFT code projects the states on free atoms' orbitals, made orthogonal by Löwdin's method, and our own script averages over energy, so counts and shares are approximate.", "A shell's centre is the mean energy of the middle 80% of its filled states, over all its element's atoms, and its marks are the means around their 10% and 90% points. Its count includes its share of the bonds, so a formally empty shell has one too.", "Energies are from the Fermi level, and states are counted down to −12 eV, or −17 for Al 3p. A shell may have gaps between its marks, so its centre is a mean and needn't be a level. Weight in a distant band can pull a mark far out, and the centre too.", "Densities of states are of both spins, and are converged to about 5%, except beside narrow peaks and in dips. Those at the Fermi level are averaged over about 0.1 eV, so beside a steep edge they take in its tail.", "The rest of the states lies in shells that aren't named, such as most elements' outer s, or in no orbital, as between the atoms. Most metals' empty p shells aren't projected on, so their neighbours' counts and shares take in part of that weight.", "The empty d shell of Sr is projected on for the shares, and not for the counts.", "The d shell of Sr is wide enough to take in part of the neighbours' states, so its weight at the Fermi level can be too high.", "The remaining notes are on the crystal's structure and ground state.", "r²SCAN can give a metal moments that are too large, or that the real one lacks, and can choose the wrong order."], "values": {"filled_shells": {"Mn 3d": {"electrons_per_atom": 6.2, "centre_eV": -1.74, "lower_mark_eV": -3.0, "upper_mark_eV": -0.8}, "Al 3p": {"electrons_per_atom": 2.3, "centre_eV": -2.31, "lower_mark_eV": -5.5, "upper_mark_eV": -0.7}}, "states_at_the_fermi_level_per_eV_per_atom": 0.086, "mean_states_per_eV_per_atom_in_ranges_from_the_fermi_level": {"−1.5 to 0 eV": 0.71, "−0.3 to 0 eV": 0.15, "0 to 0.3 eV": 0.11, "0 to 1.5 eV": 0.26}, "shares_at_the_fermi_level_percent": {"Al 3p": 49, "Sr 4d": 29, "Mn 3d": 17, "the rest": 5}, "states_at_the_fermi_level_per_eV_per_atom_of_its_element": {"Sr 4d": 0.13, "Mn 3d": 0.072, "Al 3p": 0.071}}, "structure": {"cell": {"a": 4.726}, "sites": [["Sr", "1a", 0, 0, 0], ["Mn", "1b", 0.5, 0.5, 0.5], ["Al", "3c", 0, 0.5, 0.5]], "relaxed_in": "r²SCAN", "starting_structure": "a calculated one from the Alexandria database"}, "ground_state": {"method": "r²SCAN", "program": "our DFT code", "energy_above_hull_meV_per_atom": 139, "magnetic_order": "antiferromagnetic"}, "notes_on_the_results": {"notes": ["Within 1.5 eV of the Fermi level the density of states, per eV and atom and averaged over about 0.1 eV, is highest (1.54) at −1.25 eV. It stays above half of that from −1.38 to −0.68 eV. Within 1.5 eV of the Fermi level it is lowest (0.066) at +0.05 eV."]}, "run_times": {"this_property": ["Our DFT code, r²SCAN single point with density of states, 2 runs (10 atoms, 7×7×7 k-mesh, 12×12×12 k-mesh for the density of states, spin-polarised): 12 to 13 s each on 16 vCPUs (AMD EPYC).", "Of these, the runs added for the analysis of the shells (methods run: r²SCAN) used 3.5 vCPU-minutes.", "Of these, the runs added for the analysis of the Fermi level (methods run: r²SCAN) used 3.2 vCPU-minutes.", "A calculation may also rest on runs that weren't added for it."]}}